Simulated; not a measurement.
{"formula": "Ni6MnO8", "space_group": "Fm-3m", "property": "orbital make-up of the electronic states", "method": {"name": "r²SCAN+U (U = 2.4 eV on Ni and 1.7 eV on Mn), with Löwdin's projections of the states", "program": "our DFT code", "known_error": "In our tests on eleven compounds of Cr to Ni, VASP's U, which acts on other orbitals than our DFT code's, gave the d states 1 to 9 points more of the valence edge, in one made the lowest empty state another band's, and moved the d states' centre up by up to 0.4 eV and the anion's p down by up to 0.6 in the five where those were compared, while another choice of orbitals often changes a share by 10 to 60% of itself."}, "notes": ["Our DFT code projects the states on free atoms' orbitals, made orthogonal by Löwdin's method, and our own script averages over energy, so counts and shares are approximate.", "A shell's centre is the mean energy of the middle 80% of its filled states, over all its element's atoms, and its marks are the means around their 10% and 90% points. Its count includes its share of the bonds, so a formally empty shell has one too.", "What a shell has below the lowest energy that is counted, as in the 2s bands of N, O and F, is left out, so its count can be short.", "Energies are from the valence-band top, and states are counted down to −12 eV. A shell may have gaps between its marks, so its centre is a mean and needn't be a level. Weight in a distant band can pull a mark far out, and the centre too.", "The U lowers the filled states of the shell that it acts on and raises the empty ones, so these figures depend on its size.", "The shares of the highest filled and the lowest empty state are means over any states that are degenerate with them. Those within 0.3 eV can differ, since a flatter band nearby can outweigh that state.", "The rest of the states lies in shells that aren't named, such as most elements' outer s, or in no orbital, as between the atoms. Most metals' empty p shells aren't projected on, so their neighbours' counts and shares take in part of that weight.", "The remaining notes are on the crystal's structure and ground state.", "In our tests on oxides, the gap in r²SCAN with a U missed measured ones by 0.5 eV on average, and was about as often too wide as too narrow.", "r²SCAN+U can choose the wrong magnetic order, or give one to a crystal that really has none."], "caution": "The crystal's structure or ground state is in some doubt; see the notes after the results.", "structure": {"cell": {"a": 8.333}, "sites": [["Ni", "24d", 0, 0.25, 0.25], ["Mn", "4a", 0, 0, 0], ["O", "8c", 0.25, 0.25, 0.25], ["O", "24e", 0.2287, 0, 0]], "relaxed_in": "r²SCAN+U (U = 2.4 eV on Ni and 1.7 eV on Mn)", "starting_structure": "a measured one from the Crystallography Open Database"}, "values": {"filled_shells": {"Ni 3d": {"electrons_per_atom": 8.2, "centre_eV": -2.5, "lower_mark_eV": -5.2, "upper_mark_eV": -0.8}, "Mn 3d": {"electrons_per_atom": 4.8, "centre_eV": -3.94, "lower_mark_eV": -6.5, "upper_mark_eV": -1.6}, "O 2p": {"electrons_per_atom": 5.2, "centre_eV": -3.1, "lower_mark_eV": -5.7, "upper_mark_eV": -0.6}}, "shares_within_0.3_eV_of_the_valence_band_top_percent": {"O 2p": 64, "Ni 3d": 33, "Mn 3d": 1, "the rest": 2}, "shares_within_0.3_eV_of_the_conduction_band_bottom_percent": {"Mn 3d": 50, "O 2p": 39, "Ni 3d": 2, "the rest": 8}, "shares_of_the_highest_filled_state_percent": {"O 2p": 69, "Ni 3d": 27, "Mn 3d": 2, "the rest": 1}, "shares_of_the_lowest_empty_state_percent": {"Mn 3d": 52, "O 2p": 36, "Ni 3d": 3, "the rest": 10}, "other_spins_edge_below_the_valence_band_top_eV": 0.0, "other_spins_edge_above_the_conduction_band_bottom_eV": 0.91, "top_and_bottom_have_opposite_spins": false}, "ground_state": {"method": "r²SCAN+U", "program": "our DFT code", "energy_above_hull_meV_per_atom": 1, "magnetic_order": "ferrimagnetic"}, "notes_on_the_results": {"notes": ["The remaining notes are on the crystal's structure and ground state.", "In its magnetic order, a distortion strains the crystal by up to 0.3%, which is averaged out in the structure that is given."]}, "run_times": {"this_property": ["Our DFT code, r²SCAN+U single point with density of states (15 atoms, 5×5×5 k-mesh, 12×12×12 k-mesh for the density of states, spin-polarised): 23 s on 16 vCPUs (AMD EPYC)."]}}